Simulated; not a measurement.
{"formula": "Fe3Ni", "space_group": "I4/mmm", "property": "relaxed structure and formation energy", "method": {"name": "r²SCAN", "program": "dft", "known_error": "On magnetic metals in our tests, it missed measured formation enthalpies by 0.08 eV per atom and volumes by 2% on average. Its competing phases and elements may have used any of our builds. Put on one zero, their energies agreed within 0.13 meV per atom in nine of ten, but about one magnetic run in fifty ended in another state."}, "notes": ["A learned potential took the relaxation's first steps, and DFT finished it. No distortion of lower symmetry was looked for, except any that an order of spins or orbitals brings, so the crystal may be unstable against one.", "The hull is built from a list of measured and predicted phases of these elements, in the same method. Most of those were relaxed by a learned potential and then loosely by DFT, which in a few left the potential's cell as it was.", "In our tests the cohesive energies of 22 transition metals missed by 0.4 eV per atom on average, and a compound carries its elements' errors in proportion.", "The states at the Fermi level are averaged over about 0.1 eV.", "A label such as Fe1 counts that element's sites, in the structure's order.", "The formation energy is relative to ferromagnetic bcc Fe and ferromagnetic fcc Ni.", "r²SCAN puts the magnetic metals Cr, Fe and Co too low in energy beside many of their compounds, so one that has been made can seem unstable, most of all where that element is among its competing phases. In our tests, the formation energies of CoSb, Co₂P, Zr₂Co, HfCo₂, FeGe, FeSi and Cr₃Si lay about 0.1 to 0.2 eV per atom above measured ones, but those of Pt's alloys with Cr or Fe (CrPt₃, FePt, FePt₃ and Fe₃Pt) lay about as far below.", "r²SCAN can give a metal moments that are too large, or that the real one lacks, and can choose the wrong order."], "caution": "Some of these results are doubtful; see the notes after them.", "structure": {"cell": {"a": 3.468, "c": 15.526}, "sites": [["Fe", "4c", 0, 0.5, 0], ["Fe", "4d", 0, 0.5, 0.25], ["Fe", "4e", 0, 0, 0.1249], ["Ni", "4e", 0, 0, 0.3752]], "relaxed_in": "r²SCAN", "before_relaxation": {"source": "a calculated one from the Alexandria database", "space_group": "I4/mmm", "cell": {"a": 3.532, "c": 14.868}, "sites": [["Fe", "4c", 0, 0.5, 0], ["Fe", "4d", 0, 0.5, 0.25], ["Fe", "4e", 0, 0, 0.1239], ["Ni", "4e", 0, 0, 0.3749]]}}, "values": {"formation_energy_eV_per_atom": 0.009, "energy_above_hull_meV_per_atom": 74, "cohesive_energy_eV_per_atom": 4.65, "band_gap_eV": 0.0, "states_at_fermi_level_per_eV_per_atom": 0.74, "unenhanced_sommerfeld_coefficient_mJ_per_K2_per_mol_of_atoms": 1.73, "density_g_per_cm3": 8.05, "volume_Å3_per_atom": 11.67, "magnetic_order": "ferromagnetic", "kind_of_order_is_decided_in_this_method": true, "net_moment_μB_per_formula_unit": 9.19, "dimensions_of_bonding": 3, "is_polar": false, "nearest_neighbours_Å": {"Fe–Fe": 2.45, "Fe–Ni": 2.45}, "neighbours": {"Fe1": "8 Fe (4 at 2.45 and 4 at 2.60 Å) and 4 Ni at 2.60 Å [cuboctahedron]", "Fe2": "8 Fe (4 at 2.45 and 4 at 2.60 Å) and 4 Ni at 2.61 Å [cuboctahedron]", "Fe3": "4 Ni at 2.45 Å and 8 Fe at 2.60 Å [cuboctahedron]", "Ni": "12 Fe (4 at 2.45, 4 at 2.60 and 4 at 2.61 Å) [cuboctahedron]"}, "shortest_distances_of_other_pairs_Å": {"Ni–Ni": 3.47}, "lowest_mixture_of_other_formulas": [{"formula": "Fe8Ni", "space_group": "I4/mmm", "share_of_atoms": 0.643, "formation_energy_eV_per_atom": -0.044, "structure_is_from": "Alexandria"}, {"formula": "FeNi", "space_group": "P4/mmm", "share_of_atoms": 0.357, "formation_energy_eV_per_atom": -0.105, "structure_is_from": "the Materials Project"}], "energy_above_that_mixture_meV_per_atom": 74}, "notes_on_the_results": {"notes": ["Another structure of this formula, one built by analogy with a form of Fe₃Co, in space group P4/mmm, lies 50 meV per atom below the crystal. That structure has a formation energy of −0.041 eV per atom and 11.5 Å³ per atom, and is listed with 4 atoms in its primitive cell. On its own mesh of k-points, that structure's gap is zero in r²SCAN."]}, "run_times": {"relaxation_and_ground_state": ["The learned potential PET-OMat, first guess at the structure, which DFT may not use (8 atoms): 7 s on 4 vCPUs (Intel Xeon).", "r²SCAN single point, 13 runs (8 atoms): from 11 s (400 k-points, light settings) to 48 s (1,125 k-points, spin-polarised) on 4 vCPUs (Intel Xeon), summing to 5.2 min.", "r²SCAN single point, 9 runs (spin-polarised): from 8 s to 37 s (both of those: 16 atoms, 200 k-points, light settings) on 16 vCPUs, summing to 3.8 min.", "r²SCAN relaxation, 6 runs (spin-polarised): from 7 s (8 atoms, 512 k-points, 7 steps) to 43 s (16 atoms, 224 k-points, 8 steps) on 16 vCPUs, summing to 2.4 min.", "r²SCAN single point with band energies (8 atoms, 1,125 k-points, bands at 223 k-points, spin-polarised): 27 s on 16 vCPUs (Intel Xeon).", "Together these used 2.1 vCPU-hours."]}}